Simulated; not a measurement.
{"formula": "NaTlCa2Cl8", "space_group": "P2/m", "property": "spin–orbit splittings at the band edges", "method": {"name": "r²SCAN with spin–orbit coupling", "program": "dft", "known_error": "In our tests on 11 semiconductors with no atom heavier than tellurium, r²SCAN's split-off energies were typically 5% under the measured ones (in Carrier and Wei, arXiv:cond-mat/0403409), while its gaps are usually too narrow, and its spin splittings have had only one test against measurement (Sakano et al., arXiv:1205.3005)."}, "notes": ["The bands, and so the gap, were made self-consistent with spin–orbit coupling, with no atom moved.", "The crystal has an inversion, which with time reversal keeps every level twofold, so no band's spins are split.", "Coordinates of k are in the reciprocal axes of the conventional cell.", "The remaining notes are on the crystal's structure and ground state.", "The gap of a halide in r²SCAN+rVV10 is typically 25 to 35% too narrow, by our tests."], "structure": {"cell": {"a": 6.088, "b": 8.159, "c": 6.426, "beta": 90.01}, "sites": [["Na", "1a", 0, 0, 0], ["Tl", "1b", 0, 0.5, 0], ["Ca", "2l", 0.5, 0.2453, 0.5], ["Cl", "2m", 0.2646, 0, 0.6612], ["Cl", "2n", 0.2508, 0.5, 0.656], ["Cl", "4o", 0.2384, 0.2679, 0.1503]], "relaxed_in": "r²SCAN+rVV10", "starting_structure": "a calculated one from the Alexandria database"}, "values": {"r²SCAN_gap_without_the_coupling_eV": 2.4, "r²SCAN_gap_with_the_coupling_eV": 2.42, "valence_top_at": "zone-boundary point k = (0.5, 0.5, 0)", "conduction_bottom_at": "zone-boundary point k = (0.5, 0, −0.5)", "valence_spin_splitting_meV": 0, "valence_spin_splitting_coefficient_α_eV_Å": 0, "conduction_spin_splitting_meV": 0, "conduction_spin_splitting_coefficient_α_eV_Å": 0}, "ground_state": {"method": "r²SCAN+rVV10", "program": "dft", "energy_above_hull_meV_per_atom": 24, "magnetic_order": "none"}, "notes_on_the_results": {"notes": ["Without the coupling, neither edge is a threefold level that lies clear of the other bands, so no split-off energy is given."]}, "run_times": {"this_property": ["r²SCAN single point, 2 runs (12 atoms): 17 s (36 k-points) and 32 s (108 k-points) on 4 vCPUs (Intel Xeon).", "r²SCAN single point with band energies (12 atoms, 36 k-points, bands at 73 k-points): 15 s on 16 vCPUs (Intel Xeon).", "r²SCAN single point with band energies, 2 runs (12 atoms, 36 k-points): 15 s (bands at 10 k-points) and 18 s (bands at 26 k-points) on 4 vCPUs (Intel Xeon).", "r²SCAN+SOC single point with band energies (12 atoms, 36 k-points, with a search for the band edges over many further k-points): 14 s on 16 vCPUs (Intel Xeon).", "Together these used 13 vCPU-minutes."]}}